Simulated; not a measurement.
{"formula": "Fe2PdPt8", "space_group": "C2/m", "property": "relaxed structure and formation energy", "method": {"name": "r²SCAN", "program": "our DFT code", "known_error": "On magnetic metals in our tests, it missed measured formation enthalpies by 0.08 eV per atom and volumes by 2% on average. Its competing phases and elements may have used any of our builds. Put on one zero, their energies agreed within 0.13 meV per atom in nine of ten, but about one magnetic run in fifty ended in another state."}, "notes": ["A learned potential took the relaxation's first steps, and DFT finished it. No distortion of lower symmetry was looked for, except any that an order of spins or orbitals brings, so the crystal may be unstable against one.", "The values with spin–orbit coupling rest on a further run, with no atom moved and the spins started along c. All the others leave it out. In our tests on six compounds, our DFT code and VASP differed by 0.01 eV per atom on average in the coupling's effect on the formation energy.", "The hull is built from a list of measured and predicted phases of these elements, in the same method. Most of those were relaxed by a learned potential and then loosely by DFT, which in a few left the potential's cell as it was.", "In our tests the cohesive energies of 22 transition metals missed by 0.4 eV per atom on average, and a compound carries its elements' errors in proportion.", "The states at the Fermi level are averaged over about 0.1 eV.", "A label such as Pt1 counts that element's sites, in the structure's order.", "The formation energy is relative to ferromagnetic bcc Fe, fcc Pd (ferromagnetic in r²SCAN, unlike the real metal; the moments lower that metal by about 10 meV per Pd atom) and fcc Pt.", "Our list of phases has no other structure of this formula, so none was compared.", "r²SCAN puts the magnetic metals Cr, Fe and Co too low in energy beside many of their compounds, so one that has been made can seem unstable, most of all where that element is among its competing phases. In our tests, the formation energies of CoSb, Co₂P, Zr₂Co, HfCo₂, FeGe, FeSi and Cr₃Si lay about 0.1 to 0.2 eV per atom above measured ones, but those of Pt's alloys with Cr or Fe (CrPt₃, FePt, FePt₃ and Fe₃Pt) lay about as far below.", "r²SCAN can give a metal moments that are too large, or that the real one lacks, and can choose the wrong order."], "structure": {"cell": {"a": 14.015, "b": 3.894, "c": 6.228, "beta": 106.2}, "sites": [["Fe", "4i", 0.2739, 0, 0.3509], ["Pd", "2a", 0, 0, 0], ["Pt", "4i", 0.0991, 0, 0.462], ["Pt", "4i", 0.1822, 0, 0.9149], ["Pt", "4i", 0.3555, 0, 0.7945], ["Pt", "4i", 0.4521, 0, 0.2736]], "relaxed_in": "r²SCAN", "before_relaxation": {"source": "a calculated one from the Alexandria database", "space_group": "C2/m", "cell": {"a": 14.142, "b": 3.909, "c": 6.26, "beta": 105.82}, "sites": [["Fe", "4i", 0.2732, 0, 0.3538], ["Pd", "2a", 0, 0, 0], ["Pt", "4i", 0.0988, 0, 0.461], ["Pt", "4i", 0.1827, 0, 0.9126], ["Pt", "4i", 0.3563, 0, 0.7974], ["Pt", "4i", 0.452, 0, 0.2737]]}}, "values": {"formation_energy_eV_per_atom": -0.208, "energy_above_hull_meV_per_atom": 31, "cohesive_energy_eV_per_atom": 5.56, "band_gap_eV": 0.0, "states_at_fermi_level_per_eV_per_atom": 0.75, "unenhanced_sommerfeld_coefficient_mJ_per_K2_per_mol_of_atoms": 1.76, "density_g_per_cm3": 18.1, "volume_Å3_per_atom": 14.84, "magnetic_order": "ferromagnetic", "kind_of_order_is_decided_in_this_method": true, "net_moment_μB_per_formula_unit": 9.59, "formation_energy_with_spin_orbit_eV_per_atom": -0.194, "band_gap_with_spin_orbit_eV": 0.0, "states_at_fermi_level_with_spin_orbit_per_eV_per_atom": 0.74, "dimensions_of_bonding": 3, "is_polar": false, "nearest_neighbours_Å": {"Fe–Pt": 2.64, "Pd–Pt": 2.75}, "neighbours": {"Fe": "10 Pt at 2.64 to 2.73 Å and 2 Fe at 2.90 Å [cuboctahedron]", "Pd": "12 Pt at 2.75 to 2.84 Å [cuboctahedron]", "Pt1": "3 Fe (2 at 2.68 and 1 at 2.72 Å), 8 Pt at 2.70 to 2.95 Å and 1 Pd at 2.82 Å [cuboctahedron]", "Pt2": "3 Fe (1 at 2.66 and 2 at 2.73 Å), 8 Pt (2 at 2.72, 4 at 2.73 and 2 at 2.81 Å) and 1 Pd at 2.75 Å [cuboctahedron]", "Pt3": "3 Fe (2 at 2.64 and 1 at 2.68 Å), 7 Pt at 2.70 to 2.91 Å and 2 Pd at 2.84 Å [cuboctahedron]", "Pt4": "1 Fe at 2.67 Å, 9 Pt at 2.73 to 2.91 Å and 2 Pd at 2.79 Å [cuboctahedron]"}, "shortest_distances_of_other_pairs_Å": {"Fe–Pd": 3.85, "Pd–Pd": 3.89}, "lowest_mixture_of_other_formulas": [{"formula": "FePt3", "space_group": "Pm-3m", "share_of_atoms": 0.364, "formation_energy_eV_per_atom": -0.297, "structure_is_from": "the Materials Project"}, {"formula": "FePd2Pt5", "space_group": "I4/mmm", "share_of_atoms": 0.364, "formation_energy_eV_per_atom": -0.191, "structure_is_from": "Alexandria"}, {"formula": "FePt5", "space_group": "Cmmm", "share_of_atoms": 0.273, "formation_energy_eV_per_atom": -0.225, "structure_is_from": "OQMD"}], "energy_above_that_mixture_meV_per_atom": 31}, "run_times": {"relaxation_and_ground_state": ["The learned potential PET-OMat, first guess at the structure, which DFT may not use (11 atoms): 8 s on 4 vCPUs (Intel Xeon).", "Our DFT code, r²SCAN single point (11 atoms, 72 k-points, spin-polarised): 20 s on 4 vCPUs (Intel Xeon).", "Our DFT code, r²SCAN single point, 22 runs: from 9 s (11 atoms, 336 k-points, light settings) to 92 s (22 atoms, 168 k-points, spin-polarised, light settings) on 16 vCPUs, summing to 9.8 min.", "Our DFT code, r²SCAN relaxation (11 atoms, 240 k-points, spin-polarised, 5 steps): 22 s on 16 vCPUs (AMD EPYC).", "Our DFT code, r²SCAN single point with band energies (11 atoms, 588 k-points, bands at 404 k-points, spin-polarised): 66 s on 16 vCPUs (Intel Xeon).", "Our DFT code, r²SCAN single point with density of states (11 atoms, 135 k-points, 1,080-point k-mesh for the density of states, spin-polarised): 23 s on 16 vCPUs (AMD EPYC).", "Our DFT code, r²SCAN+SOC single point with density of states (11 atoms, 135 k-points, 1,080-point k-mesh for the density of states): 1.7 min on 16 vCPUs (AMD EPYC).", "Together these used 3.6 vCPU-hours."]}}